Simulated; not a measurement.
{"formula": "CrAs", "space_group": "Pnma", "property": "cell", "units": {"volume": "Å³ per atom", "a": "Å", "b": "Å", "c": "Å"}, "notes": ["A calculated cell leaves out zero-point and thermal expansion, unless its method names them.", "The starting structure is a measured one from the Crystallography Open Database, with 8 atoms in the primitive cell.", "The ground states with a U are in PBE+U (U = 2.8 eV on Cr).", "Each ground state has the lowest of a few collinear magnetic orders, which needn't be the real crystal's.", "A method without structure_from relaxed the crystal itself. Its time sums all of its runs on this crystal, with any search of magnetic orders. A method with structure_from starts from that ground state, whose runs its time leaves out, and so does one with relaxed_again_from, which then relaxes the crystal by its own method. Runs on elements and free atoms, which many crystals share, are mostly left out too. Machines differ, so like runs' times can differ severalfold. K-points are counted before symmetry."], "calculated": {"the local density approximation": [{"method": "LDA", "program": "our DFT code", "values": {"volume": 13.26, "a": 5.562, "b": 3.174, "c": 6.009}, "magnetic_order": "antiferromagnetic, undecided", "vCPU_hours": 2.3, "longest_run": "Our DFT code, LDA single point (8 atoms, 240 k-points, spin-polarised, light settings): 89 s on 16 vCPUs (Intel Xeon)"}], "GGAs": [{"method": "AM05", "program": "VASP 6.6.1", "values": {"volume": 13.69, "a": 5.612, "b": 3.201, "c": 6.097}, "magnetic_order": "antiferromagnetic"}, {"method": "BLYP", "program": "our DFT code", "values": {"volume": 17.33}, "magnetic_order": "antiferromagnetic", "vCPU_hours": 2.1, "longest_run": "Our DFT code, BLYP single point (16 atoms, 112 k-points, spin-polarised, light settings): 51 s on 4 vCPUs (Intel Xeon)"}, {"method": "PBE", "program": "our DFT code", "values": {"volume": 15.49, "a": 5.542, "b": 3.638, "c": 6.145}, "magnetic_order": "antiferromagnetic", "vCPU_hours": 1.6, "longest_run": "Our DFT code, PBE single point (8 atoms, 672 k-points, spin-polarised): 56 s on 4 vCPUs (Intel Xeon)"}, {"method": "PBEsol", "program": "our DFT code", "values": {"volume": 14.46, "a": 5.445, "b": 3.538, "c": 6.007}, "magnetic_order": "antiferromagnetic", "vCPU_hours": 2.1, "longest_run": "Our DFT code, PBEsol relaxation (16 atoms, 160 k-points, spin-polarised, 6 steps): 89 s on 16 vCPUs (Intel Xeon)"}, {"method": "revPBE", "program": "our DFT code", "values": {"volume": 16.2, "a": 5.653, "b": 3.681, "c": 6.229}, "magnetic_order": "antiferromagnetic", "vCPU_hours": 1.3, "longest_run": "Our DFT code, revPBE single point (16 atoms, 112 k-points, spin-polarised, light settings): 48 s on 4 vCPUs (Intel Xeon)"}, {"method": "RPBE", "program": "our DFT code", "values": {"volume": 16.4, "a": 5.679, "b": 3.696, "c": 6.251}, "magnetic_order": "antiferromagnetic", "vCPU_hours": 1.3, "longest_run": "Our DFT code, RPBE relaxation (8 atoms, 320 k-points, spin-polarised, 7 steps): 56 s on 16 vCPUs (Intel Xeon)"}, {"method": "PBEsol, at 300 K with vibrations, on the crystal relaxed again in that", "program": "Our DFT code; the learned potential PET-OMat; the learned potential PET-MAD", "relaxed_again_from": "r²SCAN", "calculation": "quasi-harmonic phonons", "magnetic_order_of_its_ground_state": "antiferromagnetic", "values": {"volume": 15.56}, "details": {"volume": "and 15.41 without them"}, "vCPU_hours": 9.2, "longest_run": "Our DFT code, PBEsol single point (16 atoms, 128 k-points, spin-polarised): 1.8 min on 16 vCPUs (Intel Xeon)"}], "GGAs with dispersion forces": [{"method": "BEEF-vdW", "program": "VASP 6.6.1", "values": {"volume": 16.37, "a": 5.683, "b": 3.69, "c": 6.244}, "magnetic_order": "antiferromagnetic"}, {"method": "optB86b-vdW", "program": "VASP 6.6.1", "values": {"volume": 15.06, "a": 5.509, "b": 3.598, "c": 6.08}, "magnetic_order": "antiferromagnetic"}, {"method": "optB88-vdW", "program": "VASP 6.6.1", "values": {"volume": 15.83, "a": 5.61, "b": 3.649, "c": 6.186}, "magnetic_order": "antiferromagnetic"}, {"method": "PBE+D3", "program": "our DFT code", "values": {"volume": 14.67, "a": 5.468, "b": 3.56, "c": 6.028}, "magnetic_order": "antiferromagnetic", "vCPU_hours": 1.8, "longest_run": "Our DFT code, PBE+D3 relaxation (16 atoms, 160 k-points, spin-polarised, 6 steps): 2.2 min on 16 vCPUs (Intel Xeon)"}, {"method": "rev-vdW-DF2", "program": "VASP 6.6.1", "values": {"volume": 15.11, "a": 5.513, "b": 3.601, "c": 6.088}, "magnetic_order": "antiferromagnetic"}, {"method": "revPBE+D3", "program": "our DFT code", "values": {"volume": 14.36, "a": 5.44, "b": 3.53, "c": 5.982}, "magnetic_order": "antiferromagnetic", "vCPU_hours": 1.3, "longest_run": "Our DFT code, revPBE+D3 single point (8 atoms, 720 k-points, spin-polarised): 61 s on 4 vCPUs (Intel Xeon)"}, {"method": "rVV10", "program": "VASP 6.6.1", "values": {"volume": 15.98, "a": 5.574, "b": 3.688, "c": 6.217}, "magnetic_order": "antiferromagnetic"}, {"method": "vdW-DF-cx", "program": "VASP 6.6.1", "values": {"volume": 14.77, "a": 5.481, "b": 3.57, "c": 6.039}, "magnetic_order": "antiferromagnetic"}, {"method": "vdW-DF2", "program": "VASP 6.6.1", "values": {"volume": 18.04}, "magnetic_order": "antiferromagnetic"}, {"method": "vdW-DF3-opt2", "program": "VASP 6.6.1", "values": {"volume": 15.02, "a": 5.504, "b": 3.594, "c": 6.075}, "magnetic_order": "antiferromagnetic"}], "meta-GGAs": [{"method": "LAK", "program": "VASP 6.6.1", "values": {"volume": 17.48}, "magnetic_order": "antiferromagnetic"}, {"method": "MS2", "program": "VASP 6.6.1", "notes": ["In our tests on magnetic metals, MS2's runs in VASP on one structure settled in states up to 0.17 eV per atom apart."], "values": {"volume": 16.23}, "magnetic_order": "antiferromagnetic"}, {"method": "OFR2", "program": "VASP 6.6.1", "values": {"volume": 15.39, "a": 5.521, "b": 3.634, "c": 6.138}, "magnetic_order": "antiferromagnetic"}, {"method": "revTPSS", "program": "VASP 6.6.1", "values": {"volume": 15.14, "a": 5.555, "b": 3.59, "c": 6.072}, "magnetic_order": "antiferromagnetic"}, {"method": "r²SCAN", "program": "our DFT code", "values": {"volume": 16.71}, "magnetic_order": "antiferromagnetic", "vCPU_hours": 3.5, "longest_run": "Our DFT code, r²SCAN relaxation (16 atoms, 160 k-points, spin-polarised, 6 steps): 54 s on 16 vCPUs (Intel Xeon)"}, {"method": "r²SCAN", "program": "VASP 6.6.1", "values": {"volume": 16.72}, "magnetic_order": "antiferromagnetic"}, {"method": "r²SCAN+D3", "program": "our DFT code", "values": {"volume": 16.39}, "magnetic_order": "antiferromagnetic", "vCPU_hours": 4.0, "longest_run": "Our DFT code, r²SCAN+D3 single point (8 atoms, 648 k-points, spin-polarised): 63 s on 16 vCPUs (Intel Xeon)"}, {"method": "r²SCAN+D4", "program": "our DFT code", "values": {"volume": 16.45}, "magnetic_order": "antiferromagnetic", "vCPU_hours": 4.0, "longest_run": "Our DFT code, r²SCAN+D4 single point (8 atoms, 224 k-points, spin-polarised, light settings): 62 s on 4 vCPUs (Intel Xeon)"}, {"method": "r²SCAN+rVV10", "program": "our DFT code", "values": {"volume": 16.51}, "magnetic_order": "antiferromagnetic", "vCPU_hours": 3.6, "longest_run": "Our DFT code, r²SCAN+rVV10 relaxation (16 atoms, 180 k-points, spin-polarised, 6 steps): 54 s on 16 vCPUs (AMD EPYC)"}, {"method": "SCAN", "program": "VASP 6.6.1", "values": {"volume": 16.48}, "magnetic_order": "antiferromagnetic"}, {"method": "r²SCAN, at 300 K with vibrations", "program": "Our DFT code; the learned potential PET-OMat; the learned potential PET-MAD", "structure_from": "r²SCAN", "calculation": "quasi-harmonic phonons", "magnetic_order_of_its_ground_state": "antiferromagnetic", "values": {"volume": 16.89}, "details": {"volume": "and 16.71 without them"}, "vCPU_hours": 26, "longest_run": "Our DFT code, r²SCAN single point (24 atoms, 72 k-points, spin-polarised): 6.2 min on 16 vCPUs (Intel Xeon)"}], "functionals with a Hubbard U": [{"method": "PBE+U", "program": "our DFT code", "values": {"volume": 17.95}, "magnetic_order": "ferromagnetic", "vCPU_hours": 2.2, "longest_run": "Our DFT code, PBE+U single point (16 atoms, 112 k-points, spin-polarised, light settings): 1.7 min on 4 vCPUs (Intel Xeon)"}], "hybrid functionals": [{"method": "B3LYP", "program": "our DFT code", "values": {"volume": 17.69}, "magnetic_order": "antiferromagnetic, undecided", "vCPU_hours": 28, "longest_run": "Our DFT code, B3LYP relaxation (8 atoms, 108 k-points, spin-polarised, 6 steps): 16 min on 16 vCPUs (Intel Xeon)"}, {"method": "HSE06", "program": "our DFT code", "values": {"volume": 17.0}, "magnetic_order": "antiferromagnetic, undecided", "vCPU_hours": 24, "longest_run": "Our DFT code, HSE06 relaxation (8 atoms, 108 k-points, spin-polarised, 10 steps): 27 min on 16 vCPUs (Intel Xeon)"}, {"method": "HSE06+D3", "program": "our DFT code", "values": {"volume": 16.18}, "magnetic_order": "antiferromagnetic, undecided", "vCPU_hours": 19, "longest_run": "Our DFT code, HSE06+D3 relaxation (8 atoms, 108 k-points, spin-polarised, 7 steps): 12 min on 16 vCPUs (Intel Xeon)"}, {"method": "HSEsol", "program": "our DFT code", "values": {"volume": 16.42}, "magnetic_order": "antiferromagnetic, undecided", "vCPU_hours": 32, "longest_run": "Our DFT code, HSEsol relaxation (8 atoms, 108 k-points, spin-polarised, 14 steps): 55 min on 16 vCPUs (AMD EPYC)"}, {"method": "PBE0", "program": "our DFT code", "values": {"volume": 16.98}, "magnetic_order": "antiferromagnetic, undecided", "vCPU_hours": 38, "longest_run": "Our DFT code, PBE0 relaxation (8 atoms, 108 k-points, spin-polarised, 7 steps): 38 min on 16 vCPUs (Intel Xeon)", "notes_on_the_results": {"notes": ["Its relaxed structure has space group P6_3/mmc, to within 0.1 Å."]}}, {"method": "r²SCAN0", "program": "our DFT code", "values": {"volume": 17.13}, "magnetic_order": "antiferromagnetic, undecided", "vCPU_hours": 37, "longest_run": "Our DFT code, r²SCAN0 relaxation (8 atoms, 108 k-points, spin-polarised, 8 steps): 24 min on 16 vCPUs (Intel Xeon)"}, {"method": "r²SCANh", "program": "our DFT code", "values": {"volume": 16.92}, "magnetic_order": "antiferromagnetic, undecided", "vCPU_hours": 27, "longest_run": "Our DFT code, r²SCANh relaxation (8 atoms, 108 k-points, spin-polarised, 10 steps): 26 min on 16 vCPUs (AMD EPYC)"}]}, "without_a_value": [{"methods": ["AFQMC on the volume, on r²SCAN in our DFT code"], "why": "Our set-up doesn't run it: As it's set up here, AFQMC walks closed shells at one k-point, so it takes only an insulator without moments, and this crystal isn't one."}], "notes_on_the_results": {"notes_on_several_methods": [{"methods": ["BLYP", "PBEsol, at 300 K with vibrations, on the crystal relaxed again in that", "vdW-DF2", "LAK", "MS2", "r²SCAN", "r²SCAN+D3", "r²SCAN+D4", "r²SCAN+rVV10", "SCAN", "r²SCAN, at 300 K with vibrations", "PBE+U", "B3LYP", "HSE06", "HSE06+D3", "HSEsol", "r²SCAN0", "r²SCANh"], "note": "Its relaxed structure has space group P6_3/mmc."}]}}